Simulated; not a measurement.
{"film": "HfSi", "face": "HfSi(210)", "precursor": "Hf(N(CH3)2)3Cp", "co_reactants": ["SiH2I2"], "abbreviations": {"CpH": "cyclopentadiene, C5H6", "Cp": "cyclopentadienyl, C5H5"}, "about": "A calculated cycle of thermal atomic layer deposition (ALD), in growth on one face of the film itself, so it says nothing of nucleation on another material. Its values are calculated, and use a measurement only where they say so. The precursor and the process may never have been tried, and volatility wasn't calculated. * marks an adsorbed species, (g) a gas and (s) a solid. Formulas show which atoms are joined, and no multiple bonds.", "caveat": "In rev-vdW-DF2's tests of this slab with Cl, CO and an adatom, a finer k-mesh than the energies' moved an energy of adsorption by up to 0.004 eV (0.2%), a wider cell (where the site was the same) by 0.009 eV (0.5%), and more held layers by 0.07 eV (4.1%), where the percentages are of those energies' mean size.", "series": ["Thermal ALD on HfSi(210) with SiH2I2, in which the metal's precursor changes", "Thermal ALD on HfSi(210) from Hf(N(CH3)2)3Cp, in which the co-reactant changes", "Thermal ALD from Hf(N(CH3)2)3Cp and SiH2I2, in which the film or its face changes"], "conditions": "Hf(N(CH3)2)3Cp at 10 Pa for 2 s, then SiH2I2 at 100 Pa for 10 s, each followed by 5 s in vacuum.", "method": {"slab": "The slab was cut from the crystal at rev-vdW-DF2's lattice (a = 6.878, b = 3.778, c = 5.234 Å), and is 6.0 Å thick, with its lowest 42% of atoms held and Si outermost. In rev-vdW-DF2 it had the lowest surface energy of 39 endings of 9 low-index faces that aren't polar, each in its smallest cell, at chemical potentials midway between those of the film's equilibria with its two neighbouring solids.", "dft": "Plane-wave PAW DFT in our DFT code. Each adsorbed fragment and each step was calculated alone on a slab about 11 to 14 Å wide. Learned potentials proposed poses and paths, and rev-vdW-DF2 gave the structures and the adsorbates' harmonic vibrations. r²SCAN+rVV10, optB88-vdW and RPBE are single points on those. optB88-vdW is close kin to rev-vdW-DF2, so their agreement shows little. RPBE has no dispersion, and can leave a molecule unbound on those structures, which acts as a false barrier to its landing, so its kinetics means little for bulky precursors.", "network": "The steps were listed by rule: the loss of each ligand, the scissions of small fragments, chosen transfers of H and of ligands, and the ways to volatile products. A step outside that list may be faster. A metal complex or silane that any of our cycles doses is taken only in the pose in which it lands, even where a step makes it on the face. Some have a form that is lower by 0.2 to about 2 eV, so such a step can be far too slow. A larger ligand breaks down only by the one or two routes that a rough search with the learned potential PET-MAD found easiest, and takes H in one order. That choice matters: for one Ru precursor, adding other cycles' carbon fragments cut the growth 7 to 600 times, and the precursor's own deposition thousands of times.", "rates": "Harmonic transition-state theory, on the adsorbates' own modes less a saddle's lowest, with those under 50 cm⁻¹ raised to that, and ideal gases with their full entropy. There's no tunnelling, and equivalent paths count once. Diffusion and a molecule's landing in its adsorbed state are assumed to have no barrier. An atom joins or leaves a solid, with no barrier, as a bare adatom. On a flat face a lone one usually lies well above the solid, so the last ligand may leave more easily at a real step or island. A metal atom can also do so with one of the face's O, as at a kink, and in a further run with one halogen. Either can give etching, which may or may not be real. Where DFT's layers of a compound film's own elements, or of Al or Zn, gather into islands, atoms also pass straight between those and the solids, which can speed etching as well as growth, though a step's values are a lone adatom's. Other atoms first have to leave theirs.", "simulation": "Our own mean-field rate equations, with 15 sites a nm² and nothing fitted to measurements, ran from the clean face for up to 100 cycles. Residues can go on building up for thousands, so even a growth that isn't marked as still changing may later fall, or stop. By-products never return, one with a metal, Si or B but no C or H leaves no faster than its vapour pressure in that functional allows (where it isn't also a reactant, and the calculated solids and 100 Pa of O2 can make it up; RPBE's is often many powers of ten above the others', and can give false etching), and the face keeps its structure. In a cycle, residues stay on top and block the face, and a solid that their chemical potentials favour is only noted. The precursor was also run by itself, on the steps that all its cycles on this face share, and once more with its metal's carbides, nitrides, oxides and phosphides free to grow and one atomic layer of the film within reach. Any carbon of its own can also become graphite, with no barrier, in a third such run, and in no other. In those three its own O, and its N except on a nitride, are crowded as its other fragments are. No other solid has a surface of its own, so the model can miss the growth of an oxide that ends a real window. The cycles ended sooner only where they repeated exactly, or were very slow to integrate. Any others are marked as still changing if their deposit varied by over 5% plus 0.005 atoms a nm² in the last 30, unless they swing. A swing's mean can depend on the time steps. The metal and each calculated compound of the film's two elements can grow, with no barrier to nucleation or to mixing, though a bare metal atom reaches a compound only through its pure solid, and one atomic layer of the earlier film can react in each cycle, or in the whole of a reactant's run by itself. Many windows rest on that depth. Si or B that nothing takes up stays adsorbed, so its dose limits itself by assumption. Bare foreign adatoms that are under 1e-20 a site name no solid, unless the face also holds islands of them, or bare carbon chains.", "crowding": "A fragment's binding weakens as in DFT's layers of it, or of one with the same two or more atoms other than H, and steeply beyond the densest, which a small cell can make too sharp for a large ligand. Any other, and NH3, is raised by the layer's spreading pressure times its van der Waals footprint, and if it's volatile by at most its binding. Any attraction in DFT's layers is left out, unless single atoms gather into islands. A gas with a calculated vapour pressure counts as volatile above 1e-4 Pa, a sharp switch that can itself start or stop the growth. Only this cycle's own layers lend their curves, so another cycle on this face may crowd the same fragment differently. A molecule that may lie on top of the layer takes almost no room, so one that evaporates slowly can pile up past a layer. A metal complex's saddle is raised as its reactants are, and any other by the mean of its two sides. There are no hydrogen bonds between unlike species, so NH3 and H2O are hindered too much. In 5678 of our rev-vdW-DF2 calculations of a fragment or a saddle in a layer of another, made after this rule was chosen, the mean rise was 0.52 eV, and 0.80 eV by this rule, whose mean error was 0.50 eV (77% of the rises' mean size). 40% of those layers were of O, CO, Cl or F, and 75% on pure metals. A full layer can jam, since a step's products need their whole size in it, which can give a false lack of growth. Growth can be very sensitive to those sizes: making one residue 7% smaller cut one cycle's a hundredfold, and giving fragments that differ only in H their own sizes, in place of one, moved some onsets by over 200 K, in several functionals alike. The model also assumes that H crowds only H, that bare metal atoms crowd only each other, that a co-reactant's own O, N, halogen, Si, B, Al or Zn species crowd only each other (but for O beside a halide or oxide precursor), and that all the rest crowd each other. In DFT's layers those groups do crowd each other. The assumption stands in for a real layer's defects and for reactions on top of it, so the groups' amounts can add up to more than a real face holds. One further run has a single group. Where a layer was calculated in two cells, and its lone fragment binds more strongly in the wider one than in the narrower, that gain is left out, as is any smaller repulsion."}, "checks_against_measurements": ["This model missed our pass mark against published processes (70% of each outcome right, and temperatures within 50 K, better than guessing their median and 75% in order). So did an earlier version, whose cases guided its changes. It ran at its own doses, on flat faces, and is fitted to no case, but wasn't built blind to any. Growth counted, self-limited or not, at any temperature that the paper tried, unless one foreign solid stayed favoured. The figures are rev-vdW-DF2's. Its new cases are too few for a pass. Of 6 processes that grew the metal, it grew it in 3, but all of those are just old cases with one more dose. In 6 that grew an oxide or a nitride, it grew no metal, but nothing else either. For 7 precursors, its temperatures of decomposition were a mean 219 K from the published ones (42% of the absolute temperature; +162 K with its sign), or 120 K (23%; +40 K) if their carbon can become graphite, against 85 K for guessing their median. Many of the published ones are only upper bounds, and one is disputed. On the old cases, which are no test of the changes, it grew the metal in 19 of the 24 that did (RPBE in 4, and rev-vdW-DF2 in 2 if every adsorbate crowds every other), and wrongly in 3 of the 11 that didn't. It was off by 78 K (16%; +58 K) in 18 lowest reported temperatures of growth, against 47 K for guessing, and by 267 K (50%; +255 K) in 8 of decomposition, or 126 K (24%; +37 K) with graphite, against 86 K. Temperatures outside 50 to 650 °C count as those ends, and without graphite 9 of the 15 precursors didn't decompose below 650 °C. Most of the processes that grew the metal burn the ligands of Ru, Rh or Ir, and none confirms the model's growth from a chloride, or of a silicide or an aluminide.", "The model also missed our pass mark on published processes for Co, Cu, Ni, Pt, W and four nitrides, with no silicide or aluminide among them. They were listed beforehand, but the model was then changed after runs on closely related cycles, and a few weren't calculated. In rev-vdW-DF2 it grew the metal in 13 of 15 that did (7 if every adsorbate crowds every other, and 4 in RPBE), though two of those were only a Cu precursor's own decomposition. The count stayed at 13 until more of nitrogen's steps were added, which made it 14, but that came after these results had been seen, so the gain is no test. It grew the metal in just 2 of 12 more that had been set aside as poorer tests. It grew a conducting nitride in 2 of 10 that did, and only from 450 °C. Of 28 that gave an oxide, another nitride or nothing, it wrongly grew the conductor in 11 (4 with that crowding), and nothing in 14. With O₂ or O₃ as the only co-reactant, all 12 processes of Co, Cu, Ni and W really gave oxides, but it gave the metal in 7. It was off by a mean 122 K (23% of the absolute temperature; +89 K with its sign) in 11 lowest reported temperatures of growth, most of all on the nitrides, against 79 K for guessing their median. In 11 temperatures of decomposition, many only bounds and none on Cu or Ni, it was off by 264 K (51%; +264 K), or 135 K (26%; +84 K) with graphite, against 66 K. Those figures count as 650 °C the 2 that didn't grow below that, and the 7 that didn't decompose (1 with graphite).", "Against the tabulated enthalpies of 26 whole reactions of 12 precursors (halides, carbonyls and RuO₄), for each molecule of precursor, the mean absolute error was 1.57 eV (47% of the mean size) in rev-vdW-DF2, 1.59 (47%) in r²SCAN+rVV10, 1.94 (57%) in optB88-vdW and 1.76 (52%) in RPBE. Every one was too far uphill in every method, so the methods' spread doesn't show this error. VASP repeated three of them in all but RPBE, and was a further 0.05 to 0.36 eV uphill (2% to 13% of the error). In rev-vdW-DF2, 93 differences between them of over 0.3 eV (5.1 on average) were 15% off, and 95% had the right sign. So rev-vdW-DF2 missed our pass mark (0.5 eV and 15%). For 3 that burn two precursors' ligands, the mean absolute error was 5.53 eV (8.9% of the mean size) in rev-vdW-DF2, 4.46 (7.1%) in r²SCAN+rVV10, 5.67 (9.1%) in optB88-vdW and 4.88 (7.8%) in RPBE. So rev-vdW-DF2 missed our pass mark (the same).", "Against 15 barriers of small molecules on Ru, Rh, Ir and NiAl, derived from measurements (three are those of functionals that match molecular beams, one of them RPBE), the mean absolute error was 0.41 eV (46% of the mean size) in rev-vdW-DF2, 0.50 (55%) in r²SCAN+rVV10, 0.35 (39%) in optB88-vdW and 0.16 (18%) in RPBE. On average rev-vdW-DF2 put the 7 from the gas 0.56 eV (77%) too low, the 5 splittings on the surface 0.29 eV (31%) too low and the 3 recombinations 0.28 eV (22%) too high. In rev-vdW-DF2, 29 differences between them of over 0.2 eV (0.87 on average) were 58% off, and 86% had the right sign. So rev-vdW-DF2 missed our pass mark (0.2 eV and 25%, with differences under 50% off and 85% right in sign). RPBE met it. Trends between faces are barely tested. No measured case had a halogen, a precursor or a large ligand, or was on Mo or a silicide.", "Against 9 binding energies of H, O and small molecules on Ru, Rh and Ir, derived from measurements, the mean absolute error was 0.33 eV (29% of the mean size) in rev-vdW-DF2, 0.49 (43%) in r²SCAN+rVV10, 0.33 (29%) in optB88-vdW and 0.29 (25%) in RPBE. In rev-vdW-DF2, all of them were too strong. RPBE's error is mostly that of NH₃ and two alkanes, which it binds too weakly or not at all. In rev-vdW-DF2, 7 differences between them of over 0.2 eV (0.61 on average) were 25% off, and 100% had the right sign. So rev-vdW-DF2 missed our pass mark (0.2 eV and 25%, with differences under 50% off and 85% right in sign). Trends between faces are barely tested. No measured case had a halogen, a precursor or a large ligand, or was on Mo or a compound."], "this_network": {"fragments": 111, "steps": {"with a saddle": 152, "with no saddle on their lowest proposed path": 7, "with an estimated top": 8, "dropped, since a fragment of theirs falls apart by itself": 1}, "layers": 19}, "how_steps_are_given": "Each functional's list is the reaction energy and the barrier (electronic, in eV), and log10 of the rate constant per second at 200, 300 and 400 °C. All are for the bare face, and count from reactants that lie apart, so crowding changes them. A rate is the constant times each reactant's coverage, and a landing's is for one site at its dose's pressure. The bonds and the prefactor are rev-vdW-DF2's, and the prefactor goes with the electronic barrier at 300 °C. The lists of fastest steps rank only scissions, chosen transfers and desorption, and not additions or most other reverse steps, which may be faster.", "cycle": {"simulation": "rev-vdW-DF2's at 400 °C", "outcome": "no growth of HfSi, with solid SiC favoured", "route": "A closed route for one unit of film, which doesn't run at any useful rate. It's pieced together from the commonest steps in any of that simulation's cycles, with a preference for taking up a co-reactant and for ordinary by-products.", "net": {"reaction": "Hf(N(CH3)2)3Cp(g) + 13/2 SiH2I2(g) → HfSi(s) + SiI4(g) + 4 C2H4(g) + 9/2 SiI2(g) + 3 HCN(g) + 17/2 H2(g)", "electronic energy, and free energy at 200, 300 and 400 °C with each gas at 1 bar, in eV": {"rev-vdW-DF2": [13.75, 3.52, 1.66, -0.21], "r²SCAN+rVV10": [16.1, 5.87, 4.01, 2.14], "optB88-vdW": [13.73, 3.5, 1.63, -0.23], "RPBE": [11.86, 1.63, -0.24, -2.1]}, "agreement": "The functionals disagree on the sign at 300 °C, where they differ by up to 4.25 eV, or 225% of its mean size."}, "doses": [{"dose": "Hf(N(CH3)2)3Cp", "sum": "Hf(N(CH3)2)3Cp(g) + Si* → HfSi(s) + CHCHCHC* + 3 HCN(g) + 17/2 H2(g) + 2 C2*", "steps": [{"step": "Hf(N(CH3)2)3Cp(g) → Hf(N(CH3)2)3(Cp)*", "rev-vdW-DF2": [-1.62, 0.0, 3.6, 3.6, 3.5], "r²SCAN+rVV10": [-1.8, 0.0, 3.6, 3.6, 3.5], "optB88-vdW": [-1.76, 0.0, 3.6, 3.6, 3.5], "RPBE": [0.55, 0.55, -10.7, -9.4, -8.6]}, {"step": "Hf(N(CH3)2)3(Cp)* → Hf(N(CH3)2)3* + (Cp)*", "note": "Its top is the highest of several saddles.", "rev-vdW-DF2": [-1.59, 0.48, 7.8, 8.7, 9.3], "r²SCAN+rVV10": [-1.55, 0.48, 7.8, 8.7, 9.3], "optB88-vdW": [-1.5, 0.46, 8.0, 8.9, 9.5], "RPBE": [-1.31, 0.61, 6.4, 7.5, 8.3], "bonds_at_the_saddle": "Hf–C 2.45 Å", "log10_prefactor": 12.9}, {"step": "Hf(N(CH3)2)3* → Hf(N(CH3)2)2* + N(CH3)2*", "rev-vdW-DF2": [0.84, 1.38, -0.5, 2.0, 3.8], "r²SCAN+rVV10": [0.99, 1.57, -2.6, 0.3, 2.4], "optB88-vdW": [0.89, 1.34, -0.1, 2.4, 4.1], "RPBE": [0.78, 1.11, 2.3, 4.4, 5.8], "bonds_at_the_saddle": "Hf–N 3.79 Å", "log10_prefactor": 14.1}, {"step": "Hf(N(CH3)2)2* → Hf(CH3NCH2)(N(CH3)2)* + H*", "rev-vdW-DF2": [0.06, 0.65, 7.2, 8.2, 8.9], "r²SCAN+rVV10": [0.03, 0.69, 6.7, 7.8, 8.5], "optB88-vdW": [0.06, 0.69, 6.8, 7.8, 8.6], "RPBE": [0.14, 0.75, 6.1, 7.3, 8.1], "bonds_at_the_saddle": "C–H 1.56 Å", "log10_prefactor": 13.9}, {"step": "Hf(CH3NCH2)(N(CH3)2)* → Hf(N(CH3)2)* + CH3NCH2*", "rev-vdW-DF2": [1.18, 1.65, -3.5, -0.4, 1.8], "r²SCAN+rVV10": [1.4, 1.91, -6.2, -2.7, -0.2], "optB88-vdW": [1.33, 1.68, -3.8, -0.6, 1.6], "RPBE": [1.46, 1.46, -3.0, -0.3, 1.7], "bonds_at_the_saddle": "Hf–N 3.72 Å", "log10_prefactor": 14.1}, {"step": "(Cp)* → cyclo[CCHCHCHCH]* + H*", "rev-vdW-DF2": [0.02, 1.38, -0.3, 1.9, 3.5], "r²SCAN+rVV10": [-0.01, 1.49, -1.5, 0.9, 2.7], "optB88-vdW": [0.13, 1.5, -1.7, 0.8, 2.6], "RPBE": [0.35, 1.67, -3.5, -0.7, 1.3], "bonds_at_the_saddle": "C–H 1.59 Å", "log10_prefactor": 14.0}, {"step": "cyclo[CCHCHCHCH]* → CHCHCHCHC*", "rev-vdW-DF2": [0.33, 1.84, -5.3, -2.0, 0.4], "r²SCAN+rVV10": [0.29, 1.92, -6.0, -2.6, -0.2], "optB88-vdW": [0.33, 1.85, -5.3, -2.0, 0.3], "RPBE": [0.52, 1.93, -6.1, -2.7, -0.3], "bonds_at_the_saddle": "C–C 2.06 Å", "log10_prefactor": 14.2}, {"step": "CHCHCHCHC* → CHCHCHC* + CH*", "rev-vdW-DF2": [0.11, 1.11, 1.9, 3.9, 5.2], "r²SCAN+rVV10": [0.07, 1.13, 1.7, 3.7, 5.1], "optB88-vdW": [0.1, 1.11, 1.8, 3.8, 5.2], "RPBE": [0.13, 1.18, 1.1, 3.2, 4.7], "bonds_at_the_saddle": "C–C 2.24 Å", "log10_prefactor": 13.6}, {"step": "Hf(N(CH3)2)* → Hf(CH3NCH2)* + H*", "rev-vdW-DF2": [0.21, 0.85, 6.1, 7.5, 8.5], "r²SCAN+rVV10": [0.22, 0.9, 5.6, 7.1, 8.1], "optB88-vdW": [0.23, 0.85, 6.2, 7.6, 8.5], "RPBE": [0.03, 0.59, 8.9, 9.8, 10.5], "bonds_at_the_saddle": "C–H 1.64 Å", "log10_prefactor": 15.0}, {"step": "Hf(CH3NCH2)* → Hf* + CH3NCH2*", "rev-vdW-DF2": [1.04, 1.27, -1.5, 0.9, 2.5], "r²SCAN+rVV10": [1.3, 1.51, -4.0, -1.3, 0.7], "optB88-vdW": [1.11, 1.31, -2.0, 0.5, 2.2], "RPBE": [1.51, 1.75, -6.6, -3.4, -1.1], "bonds_at_the_saddle": "Hf–N 3.95 Å", "log10_prefactor": 12.0}, {"step": "N(CH3)2* → CH3NCH2* + H*", "rev-vdW-DF2": [0.18, 0.87, 4.3, 5.6, 6.6], "r²SCAN+rVV10": [0.19, 0.95, 3.5, 5.0, 6.0], "optB88-vdW": [0.33, 0.95, 3.4, 4.9, 6.0], "RPBE": [0.66, 1.19, 0.9, 2.8, 4.2], "bonds_at_the_saddle": "C–H 1.74 Å", "log10_prefactor": 13.3}, {"step": "CH3NCH2* → CH3NCH* + H*", "times": "3", "rev-vdW-DF2": [0.09, 0.56, 8.5, 9.3, 9.9], "r²SCAN+rVV10": [0.09, 0.59, 8.2, 9.1, 9.7], "optB88-vdW": [0.06, 0.58, 8.2, 9.1, 9.8], "RPBE": [0.17, 0.65, 7.5, 8.6, 9.3], "bonds_at_the_saddle": "C–H 1.64 Å", "log10_prefactor": 14.3}, {"step": "CH3NCH* → CH3N* + CH*", "times": "3", "rev-vdW-DF2": [-0.93, 0.99, 3.5, 5.2, 6.5], "r²SCAN+rVV10": [-1.05, 1.03, 3.0, 4.9, 6.1], "optB88-vdW": [-0.97, 0.98, 3.5, 5.3, 6.5], "RPBE": [-0.9, 2.5, 4.4, 5.8], "bonds_at_the_saddle": "C–N 2.01 Å", "log10_prefactor": 13.9}, {"step": "CH3N* → CH2N* + H*", "times": "3", "rev-vdW-DF2": [0.57, 0.92, 4.2, 5.7, 6.7], "r²SCAN+rVV10": [0.62, 0.99, 3.5, 5.0, 6.2], "optB88-vdW": [0.6, 0.99, 3.5, 5.0, 6.2], "RPBE": [0.74, 2.5, 4.3, 5.5], "bonds_at_the_saddle": "C–H 1.73 Å", "log10_prefactor": 13.7}, {"step": "CH2N* → HCN* + H*", "times": "3", "rev-vdW-DF2": [0.64, 1.17, 2.4, 4.4, 5.7], "r²SCAN+rVV10": [0.63, 1.28, 1.2, 3.4, 4.9], "optB88-vdW": [0.73, 1.21, 2.0, 4.0, 5.4], "RPBE": [0.77, 1.21, 2.0, 4.0, 5.4], "bonds_at_the_saddle": "C–H 1.55 Å", "log10_prefactor": 14.7}, {"step": "HCN* → HCN(g)", "times": "3", "rev-vdW-DF2": [1.78, 1.78, -1.5, 1.7, 4.0], "r²SCAN+rVV10": [1.94, 1.94, -3.2, 0.4, 2.8], "optB88-vdW": [1.68, 1.68, -0.4, 2.6, 4.7], "RPBE": [0.96, 0.96, 7.3, 9.0, 10.2], "log10_prefactor": 17.4}, {"step": "2 CH* → C2H2*", "times": "2", "rev-vdW-DF2": [-0.03, 1.25, -0.3, 2.0, 3.6], "r²SCAN+rVV10": [0.04, 1.36, -1.5, 1.1, 2.8], "optB88-vdW": [0.06, 1.3, -0.9, 1.5, 3.2], "RPBE": [0.01, 1.3, -0.9, 1.6, 3.3], "bonds_at_the_saddle": "C–C 2.31 Å", "log10_prefactor": 13.0}, {"step": "C2H2* → CHC* + H*", "times": "2", "rev-vdW-DF2": [0.55, 1.28, 1.8, 3.9, 5.4], "r²SCAN+rVV10": [0.55, 1.44, 0.1, 2.5, 4.2], "optB88-vdW": [0.54, 1.22, 2.5, 4.5, 5.9], "RPBE": [0.58, 1.33, 1.2, 3.4, 5.0], "bonds_at_the_saddle": "C–H 2.06 Å", "log10_prefactor": 15.2}, {"step": "CHC* → C2* + H*", "times": "2", "rev-vdW-DF2": [0.2, 1.01, 3.7, 5.4, 6.6], "r²SCAN+rVV10": [0.22, 1.11, 2.7, 4.5, 5.9], "optB88-vdW": [0.2, 1.0, 3.8, 5.5, 6.7], "RPBE": [0.35, 1.17, 2.1, 4.0, 5.4], "bonds_at_the_saddle": "C–H 1.87 Å", "log10_prefactor": 14.3}, {"step": "2 H* → H2*", "times": "17/2", "rev-vdW-DF2": [0.09, 0.67, 6.5, 7.7, 8.6], "r²SCAN+rVV10": [0.1, 0.71, 6.1, 7.4, 8.3], "optB88-vdW": [0.05, 0.66, 6.6, 7.8, 8.6], "RPBE": [-0.03, 0.62, 7.1, 8.2, 9.0], "bonds_at_the_saddle": "H–H 1.29 Å", "log10_prefactor": 13.6}, {"step": "H2* → H2(g)", "times": "17/2", "rev-vdW-DF2": [0.38, 0.38, 11.0, 11.6, 11.9], "r²SCAN+rVV10": [0.44, 0.44, 10.4, 11.1, 11.5], "optB88-vdW": [0.37, 0.37, 11.2, 11.7, 12.1], "RPBE": [0.18, 0.18, 13.0, 13.1, 13.1], "log10_prefactor": 14.9}, {"step": "Hf* → Hf(s)", "reaction_energy_eV": {"rev-vdW-DF2": -1.46, "r²SCAN+rVV10": -1.71, "optB88-vdW": -1.49, "RPBE": -1.51}}, {"step": "Hf(s) + Si* → HfSi(s)", "reaction_energy_eV": {"rev-vdW-DF2": -1.74, "r²SCAN+rVV10": -1.95, "optB88-vdW": -1.7, "RPBE": -1.73}}]}, {"dose": "SiH2I2", "sum": "CHCHCHC* + 13/2 SiH2I2(g) + 2 C2* → SiI4(g) + 4 C2H4(g) + 9/2 SiI2(g) + Si*", "steps": [{"step": "CHCHCHC* → CHCHC* + CH*", "rev-vdW-DF2": [0.25, 1.31, -0.2, 2.1, 3.7], "r²SCAN+rVV10": [0.22, 1.42, -1.5, 1.1, 2.9], "optB88-vdW": [0.21, 1.28, 0.1, 2.4, 4.0], "RPBE": [0.33, 1.44, -1.6, 0.9, 2.8], "bonds_at_the_saddle": "C–C 2.10 Å", "log10_prefactor": 13.6}, {"step": "SiH2I2(g) → SiH2I2*", "times": "13/2", "rev-vdW-DF2": [-2.4, 0.0, 4.7, 4.6, 4.6], "r²SCAN+rVV10": [-2.38, 0.0, 4.7, 4.6, 4.6], "optB88-vdW": [-2.47, 0.0, 4.7, 4.6, 4.6], "RPBE": [-1.2, 0.0, 4.7, 4.6, 4.6]}, {"step": "SiH2I2* → SiH2I* + I*, with no saddle by assumption", "times": "13/2", "note": "Many starts of SiH2I2* fell apart as they relaxed on the learned potential PET-MAD, so the simulation lets it split and rejoin with no saddle, beside any path that has one. DFT didn't test that.", "reaction_energy_eV": {"rev-vdW-DF2": -0.4, "r²SCAN+rVV10": -0.48, "optB88-vdW": -0.36, "RPBE": -0.45}}, {"step": "CHCHC* → CHC* + CH*", "rev-vdW-DF2": [0.7, 1.68, -3.4, -0.3, 1.8], "r²SCAN+rVV10": [0.64, 1.76, -4.2, -1.1, 1.2], "optB88-vdW": [0.69, 1.66, -3.2, -0.2, 1.9], "RPBE": [0.67, 1.62, -2.7, 0.2, 2.2], "bonds_at_the_saddle": "C–C 2.09 Å", "log10_prefactor": 14.4}, {"step": "SiH2I* → SiHI* + H*", "times": "13/2", "rev-vdW-DF2": [0.04, 0.45, 8.7, 9.5, 10.0], "r²SCAN+rVV10": [0.09, 0.44, 8.8, 9.5, 10.1], "optB88-vdW": [0.13, 0.52, 8.0, 8.9, 9.5], "RPBE": [0.18, 0.45, 8.8, 9.5, 10.0], "bonds_at_the_saddle": "Si–H 2.00 Å", "log10_prefactor": 13.4}, {"step": "SiHI* → SiH* + I*", "times": "13/2", "rev-vdW-DF2": [0.02, 0.13, 11.3, 11.6, 11.7], "r²SCAN+rVV10": [0.01, 0.16, 10.9, 11.3, 11.5], "optB88-vdW": [-0.08, 0.08, 11.9, 12.0, 12.1], "RPBE": [-0.1, 0.13, 11.3, 11.6, 11.8], "bonds_at_the_saddle": "Si–I 3.46 Å", "log10_prefactor": 12.7}, {"step": "SiH* → Si* + H*", "times": "13/2", "rev-vdW-DF2": [-0.11, 0.29, 10.8, 11.2, 11.5], "r²SCAN+rVV10": [-0.16, 0.29, 10.7, 11.1, 11.5], "optB88-vdW": [-0.02, 0.39, 9.7, 10.3, 10.8], "RPBE": [-0.07, 0.35, 10.1, 10.7, 11.1], "bonds_at_the_saddle": "Si–H 1.92 Å", "log10_prefactor": 13.7}, {"step": "C2* + H* → CHC*", "times": "2", "rev-vdW-DF2": [-0.2, 0.82, 4.8, 6.3, 7.4], "r²SCAN+rVV10": [-0.22, 0.89, 4.1, 5.7, 6.9], "optB88-vdW": [-0.2, 0.8, 5.0, 6.5, 7.5], "RPBE": [-0.35, 0.82, 4.8, 6.3, 7.4], "bonds_at_the_saddle": "C–H 1.87 Å", "log10_prefactor": 13.5}, {"step": "CHC* + H* → CH2C*", "times": "3", "rev-vdW-DF2": [-0.57, 0.47, 8.1, 9.0, 9.6], "r²SCAN+rVV10": [-0.55, 0.57, 7.1, 8.2, 8.9], "optB88-vdW": [-0.65, 0.48, 8.1, 9.0, 9.6], "RPBE": [-0.74, 0.47, 8.2, 9.1, 9.7], "bonds_at_the_saddle": "C–H 1.67 Å", "log10_prefactor": 13.2}, {"step": "CH2C* + H* → CH2CH*", "times": "3", "rev-vdW-DF2": [-0.22, 0.62, 6.6, 7.7, 8.5], "r²SCAN+rVV10": [-0.26, 0.67, 6.1, 7.3, 8.2], "optB88-vdW": [-0.21, 0.65, 6.3, 7.5, 8.4], "RPBE": [-0.28, 0.61, 6.7, 7.8, 8.6], "bonds_at_the_saddle": "C–H 1.73 Å", "log10_prefactor": 13.2}, {"step": "2 CH* → C2H2*", "values": "as above"}, {"step": "C2H2* + H* → CH2CH*", "rev-vdW-DF2": [-0.24, 0.77, 5.4, 6.8, 7.8], "r²SCAN+rVV10": [-0.26, 0.8, 5.1, 6.5, 7.5], "optB88-vdW": [-0.31, 0.79, 5.2, 6.6, 7.6], "RPBE": [-0.44, 0.72, 6.0, 7.3, 8.2], "bonds_at_the_saddle": "C–H 1.66 Å", "log10_prefactor": 13.6}, {"step": "CH2CH* + H* → C2H4*", "times": "4", "rev-vdW-DF2": [0.14, 0.88, 4.1, 5.8, 6.9], "r²SCAN+rVV10": [0.18, 0.95, 3.4, 5.1, 6.4], "optB88-vdW": [0.04, 0.87, 4.2, 5.8, 7.0], "RPBE": [-0.18, 0.83, 4.6, 6.2, 7.3], "bonds_at_the_saddle": "C–H 1.66 Å", "log10_prefactor": 13.5}, {"step": "C2H4* → C2H4(g)", "times": "4", "rev-vdW-DF2": [0.83, 0.83, 7.2, 8.6, 9.5], "r²SCAN+rVV10": [0.89, 0.89, 6.6, 8.1, 9.1], "optB88-vdW": [0.85, 0.85, 7.0, 8.4, 9.3], "RPBE": [0.27, 0.27, 13.0, 13.1, 13.1], "log10_prefactor": 15.9}, {"step": "Si* + I* → SiI*", "times": "11/2", "rev-vdW-DF2": [0.34, 0.44, 7.6, 8.4, 9.0], "r²SCAN+rVV10": [0.46, 0.54, 6.5, 7.5, 8.2], "optB88-vdW": [0.33, 0.45, 7.5, 8.3, 8.9], "RPBE": [0.41, 0.52, 6.8, 7.7, 8.4], "bonds_at_the_saddle": "Si–I 3.13 Å", "log10_prefactor": 12.3}, {"step": "SiI* + I* → SiI2*", "times": "11/2", "rev-vdW-DF2": [0.08, 0.22, 10.5, 10.9, 11.2], "r²SCAN+rVV10": [0.08, 0.28, 9.9, 10.4, 10.7], "optB88-vdW": [0.12, 0.25, 10.2, 10.7, 11.0], "RPBE": [0.14, 0.35, 9.1, 9.8, 10.2], "bonds_at_the_saddle": "I–Si 3.33 Å", "log10_prefactor": 12.8}, {"step": "SiI2* + 2 I* → SiI4*, with no saddle by assumption", "note": "Many starts of SiI4* fell apart as they relaxed on the learned potential PET-MAD, so the simulation lets it split and rejoin with no saddle, beside any path that has one. DFT didn't test that.", "reaction_energy_eV": {"rev-vdW-DF2": 0.78, "r²SCAN+rVV10": 0.99, "optB88-vdW": 0.88, "RPBE": 1.4}}, {"step": "SiI4* → SiI4(g)", "rev-vdW-DF2": [3.47, 3.47, -19.9, -13.6, -9.3], "r²SCAN+rVV10": [3.29, 3.29, -18.0, -12.1, -7.9], "optB88-vdW": [3.5, 3.5, -20.2, -13.9, -9.4], "RPBE": [1.34, 1.34, 2.8, 5.1, 6.7], "log10_prefactor": 16.9}, {"step": "SiI2* → SiI2(g)", "times": "9/2", "rev-vdW-DF2": [3.2, 3.2, -16.2, -10.4, -6.4], "r²SCAN+rVV10": [3.43, 3.43, -18.7, -12.5, -8.2], "optB88-vdW": [3.18, 3.18, -16.0, -10.3, -6.3], "RPBE": [2.14, 2.14, -4.9, -1.1, 1.5], "log10_prefactor": 17.7}]}]}, "competing_reactions": {"fastest_steps_of_each_reactant_and_ligand": {"Hf(N(CH3)2)3(Cp)*": [{"step": "Hf(N(CH3)2)3(Cp)* → Hf(N(CH3)2)3* + (Cp)*", "values": "as above"}, {"step": "Hf(N(CH3)2)3(Cp)* → Hf(N(CH3)2)2(Cp)* + N(CH3)2*", "note": "Its top is the highest of several saddles.", "rev-vdW-DF2": [-1.54, 0.35, 8.0, 8.7, 9.2], "r²SCAN+rVV10": [-1.56, 0.35, 8.0, 8.7, 9.2], "optB88-vdW": [-1.45, 0.37, 7.8, 8.5, 9.0], "RPBE": [-1.14, 0.63, 5.0, 6.2, 7.1], "bonds_at_the_saddle": "Hf–N 3.20 Å", "log10_prefactor": 11.8}, {"step": "Hf(N(CH3)2)3(Cp)* → Hf(cyclo[CCHCHCHCH])(N(CH3)2)3* + H*", "rev-vdW-DF2": [-1.24, 0.72, 6.7, 7.7, 8.5], "r²SCAN+rVV10": [-1.21, 0.78, 6.1, 7.3, 8.1], "optB88-vdW": [-1.05, 0.81, 5.7, 7.0, 7.8], "RPBE": [-0.39, 1.14, 2.2, 4.0, 5.3], "bonds_at_the_saddle": "C–H 1.50 Å", "log10_prefactor": 14.1}, {"step": "Hf(N(CH3)2)3(Cp)* → Hf(N(CH3)2)3Cp(g)", "rev-vdW-DF2": [1.62, 1.62, 4.2, 7.1, 9.1], "r²SCAN+rVV10": [1.8, 1.8, 2.3, 5.5, 7.7], "optB88-vdW": [1.76, 1.76, 2.7, 5.8, 8.0], "RPBE": [-0.55, 0.0, 13.0, 13.1, 13.1], "log10_prefactor": 21.3}], "SiH2I2*": [{"step": "SiH2I2* → SiH2I* + I*", "note": "Its lowest proposed path had no saddle. Any further barrier is the height of a pose on that path over the lowest one.", "rev-vdW-DF2": [-0.4, 0.0, 13.0, 13.1, 13.1], "r²SCAN+rVV10": [-0.48, 0.0, 13.0, 13.1, 13.1], "optB88-vdW": [-0.36, 0.0, 13.0, 13.1, 13.1], "RPBE": [-0.45, 0.0, 13.0, 13.1, 13.1], "log10_prefactor": 13.1}, {"step": "SiH2I2* → SiHI2* + H*", "rev-vdW-DF2": [-0.12, 0.51, 7.3, 8.1, 8.7], "r²SCAN+rVV10": [-0.08, 0.46, 7.8, 8.6, 9.1], "optB88-vdW": [-0.04, 0.68, 5.5, 6.6, 7.4], "RPBE": [0.0, 0.46, 7.9, 8.6, 9.1], "bonds_at_the_saddle": "Si–H 2.03 Å", "log10_prefactor": 12.6}, {"step": "SiH2I2* → SiH2I2(g)", "rev-vdW-DF2": [2.4, 2.4, -8.7, -4.4, -1.4], "r²SCAN+rVV10": [2.38, 2.38, -8.4, -4.2, -1.2], "optB88-vdW": [2.47, 2.47, -9.5, -5.0, -1.9], "RPBE": [1.2, 1.2, 4.1, 6.1, 7.6], "log10_prefactor": 16.7}], "N(CH3)2*": [{"step": "N(CH3)2* → CH3NCH2* + H*", "values": "as above"}], "(Cp)*": [{"step": "(Cp)* → cyclo[CCHCHCHCH]* + H*", "values": "as above"}]}, "the_precursor_alone": {"about": "One dose and purge of the precursor on the clean face at 400 °C, in rev-vdW-DF2's simulation.", "gases_given_off_less_taken_up_per_nm2": {"H2(g)": 7.7, "Hf(N(CH3)2)3Cp(g)": -0.81, "HCN(g)": 0.13, "CH3NCH2(g)": 0.015, "HN(CH3)2(g)": 0.0057}, "left_on_each_nm2": {"C2*": 2.4, "N*": 2.3, "Hf(cyclo[CCHCHCHCH])*": 0.46, "CHCHC*": 0.41, "CHCHCHC*": 0.091}, "one_of_its_routes": "Hf(N(CH3)2)3Cp(g) → Hf(cyclo[CCHCHCHCH])* + 3 HCN(g) + 8 H2(g) + 3/2 C2*", "steps": [{"step": "Hf(N(CH3)2)3Cp(g) → Hf(N(CH3)2)3(Cp)*", "values": "as above"}, {"step": "Hf(N(CH3)2)3(Cp)* → Hf(N(CH3)2)2(Cp)* + N(CH3)2*", "values": "as above"}, {"step": "Hf(N(CH3)2)2(Cp)* → Hf(N(CH3)2)(Cp)* + N(CH3)2*", "rev-vdW-DF2": [0.41, 2.4, 4.4, 5.7], "r²SCAN+rVV10": [0.54, 1.22, 0.9, 3.2, 4.7], "optB88-vdW": [0.43, 1.05, 2.7, 4.6, 6.0], "RPBE": [0.01, 0.88, 4.5, 6.1, 7.2], "bonds_at_the_saddle": "Hf–N 3.20 Å", "log10_prefactor": 13.9}, {"step": "Hf(N(CH3)2)(Cp)* → Hf(Cp)* + N(CH3)2*", "rev-vdW-DF2": [1.02, 1.66, -4.0, -1.0, 1.2], "r²SCAN+rVV10": [1.18, 1.72, -4.7, -1.5, 0.7], "optB88-vdW": [1.02, 1.61, -3.4, -0.5, 1.6], "RPBE": [0.74, 1.42, -1.5, 1.1, 3.0], "bonds_at_the_saddle": "Hf–N 3.34 Å", "log10_prefactor": 13.6}, {"step": "Hf(Cp)* → Hf(cyclo[CCHCHCHCH])* + H*", "rev-vdW-DF2": [0.33, 0.95, 3.8, 5.4, 6.4], "r²SCAN+rVV10": [0.35, 1.0, 3.3, 4.9, 6.1], "optB88-vdW": [0.44, 1.0, 3.3, 4.9, 6.0], "RPBE": [0.77, 1.07, 2.6, 4.3, 5.5], "bonds_at_the_saddle": "C–H 1.63 Å", "log10_prefactor": 13.7}, {"step": "N(CH3)2* → CH3NCH2* + H*", "times": "3", "values": "as above"}, {"step": "CH3NCH2* → CH3NCH* + H*", "times": "3", "values": "as above"}, {"step": "CH3NCH* → CH3N* + CH*", "times": "3", "values": "as above"}, {"step": "CH3N* → CH2N* + H*", "times": "3", "values": "as above"}, {"step": "CH2N* → HCN* + H*", "times": "3", "values": "as above"}, {"step": "HCN* → HCN(g)", "times": "3", "values": "as above"}, {"step": "2 CH* → C2H2*", "times": "3/2", "values": "as above"}, {"step": "C2H2* → CHC* + H*", "times": "3/2", "values": "as above"}, {"step": "CHC* → C2* + H*", "times": "3/2", "values": "as above"}, {"step": "2 H* → H2*", "times": "8", "values": "as above"}, {"step": "H2* → H2(g)", "times": "8", "values": "as above"}]}, "by_thermodynamics": {"about": "Each reactant's most favourable overall reaction by itself or with the film, whatever its rate, among the calculated solids and this network's gases, by rev-vdW-DF2's free energy at 300 °C.", "Hf(N(CH3)2)3Cp": {"reaction": "26 HfSi(s) + Hf(N(CH3)2)3Cp(g) → 13 HfSi2(s) + 11 HfC(s) + 3 HfN(s) + 23/2 H2(g)", "electronic energy, and free energy at 200, 300 and 400 °C with each gas at 1 bar, in eV": {"rev-vdW-DF2": [-9.25, -17.76, -18.91, -20.13], "r²SCAN+rVV10": [-8.19, -16.69, -17.85, -19.06], "optB88-vdW": [-10.23, -18.73, -19.89, -21.1], "RPBE": [-3.2, -11.7, -12.86, -14.07]}, "agreement": "The functionals agree on the sign at 300 °C, where they differ by up to 7.03 eV, or 40% of its mean size."}, "SiH2I2": {"reaction": "2 HfSi(s) + SiH2I2(g) → 3/2 HfSi2(s) + 1/2 HfI4(g) + H2(g)", "electronic energy, and free energy at 200, 300 and 400 °C with each gas at 1 bar, in eV": {"rev-vdW-DF2": [-0.69, -0.93, -0.97, -1.02], "r²SCAN+rVV10": [-0.55, -0.79, -0.83, -0.88], "optB88-vdW": [-0.67, -0.91, -0.95, -1.0], "RPBE": [-0.5, -0.74, -0.78, -0.83]}, "agreement": "The functionals agree on the sign at 300 °C, where they differ by up to 0.19 eV, or 22% of its mean size."}}, "decomposition_in_the_gas": {"method": "Single points in Gaussian bases in our DFT code, on PBE0-D3(BJ) structures, for the single steps that a search with the learned potential OrbMol-v2 found likeliest. Saddles have transition-state theory's rates, and bonds that break without one a ceiling, from rejoining at every collision. The rates are for 10 Pa of the vapour in 100 Pa of N2, and are forward ones alone, so less is lost where the products rejoin. Surfaces, chains and routes of several steps aren't counted, and can be far faster. Against 5 measured rates of silanes' and aluminium alkyls' eliminations at high pressure, the rates were off by a mean factor of 18.1 in ωB97M-V, 19.8 in PBE0-D3(BJ) and 86.0 in r²SCAN-D4. As free-energy barriers, in ωB97M-V, 8 differences between them of over 0.2 eV (0.68 on average) were 29% off, and 100% had the right sign. So ωB97M-V missed our pass mark (tenfold, with differences under 50% off and 85% right in sign). No transition metal's rate was checked, nor the slowing at low pressure. These rates aren't in the simulation.", "Hf(N(CH3)2)3Cp": {"fastest_at_400_°C": "Hf(N(CH3)2)3Cp → Hf(CH3NCH2)(N(CH3)2)Cp + HN(CH3)2", "log10 of the calculated channels' forward rate per second at 200, 300 and 400 °C": {"ωB97M-V": [-5.3, -1.1, 1.3], "PBE0-D3(BJ)": [-4.9, -0.8, 2.1], "r²SCAN-D4": [-5.4, -1.2, 1.8], "ωB97M(2)": [-5.5, -1.2, 1.6]}}, "SiH2I2": {"fastest_at_400_°C": "SiH2I2 → SiHI + HI", "log10 of the calculated channels' forward rate per second at 200, 300 and 400 °C": {"ωB97M-V": [-13.2, -8.7, -5.7], "PBE0-D3(BJ)": [-14.2, -9.5, -6.2], "r²SCAN-D4": [-14.1, -9.3, -6.1], "ωB97M(2)": [-13.8, -9.3, -6.1], "CCSD(T)": [-13.5, -9.0, -5.8]}}}}, "simulated_growth": {"about": "Simulated every 25 °C. Growth is the metal's atoms a nm² in the last cycle, and counts from 0.15. It's unlimited, as in chemical vapour deposition, if it's over 30 or if a dose of the precursor by itself still deposits over a quarter as much after 200 to 1,900 s of it, on the shared steps, which lack any traps or routes that this cycle's add. That deposit may then still be changing, by tenfold or more. What one reactant deposits otherwise is named at about that share, and etching is a net loss of the metal. Such rates assume an endless supply of gas. Self-limited growth needn't be saturated, since the cycle may clear the residues that stop a reactant by itself. A window is where growth is self-limited, the metal's share of the deposit is within 9 at.% of the film's, the precursor doesn't go on depositing with its residues, and no foreign solid is named. One is named only if it's favoured at the end of every dose (in unlimited growth, of the precursor's), among the elements and the incomplete set of compounds, nearly all binary, that were calculated. The face also has to hold over one atom a nm² of each of its foreign elements, even if only in whole ligands, so a solid may be favoured within a window too. Of several, the one that gains most for each of its atoms is named, though another may be more stable. All four functionals put every checked deposition from a halide, a carbonyl or RuO4 too far uphill, by about half of its enthalpy's mean size, so a lack of growth, or etching, may be false even where they agree.", "doubt": "The precursor's carbon has no sink in the model's main runs, so any that stays shuts the face, and limits the growth by assumption. A lack of deposition by the precursor alone, or a window's upper end, is therefore no sign that it's stable. In the other limit, if its carbon can also become graphite with no barrier, which may be too easy, the precursor alone first goes on depositing at 575 °C in rev-vdW-DF2. Only bare C atoms and chains become graphite, so any other fragments can jam the face, and delay that by over 100 K.", "rev-vdW-DF2": {"outcomes": {"50 °C": "no growth of HfSi, with solid SiC favoured", "75 to 125 °C": "no growth of HfSi, with solid C favoured", "150 to 650 °C": "no growth of HfSi, with solid SiC favoured"}, "°C": [100, 150, 200, 250, 300, 350, 400], "Hf in a cycle": [0, 0, 0, 0, 0, 0, 0], "Si in a cycle": [0, 0, 0, 0, 0, 0, 0], "Hf from the precursor alone, with no sink for its carbon": [0, 0, 0, 0, 0, 0, 0], "Hf from the precursor alone, if its residues can form solids, and its carbon graphite, with no barrier": [0, 0, 0, 0, 0.0053, 0, 0], "C left in broken ligands by its first dose": [2.0, 2.3, 4.4, 5.0, 7.9, 9.9, 8.7], "at_400_°C_where_the_cycles_give_no_growth": {"left_on_each_nm2": {"Si*": 15, "C2*": 2.8, "N*": 2.1, "Hf(cyclo[CCHCHCHCH])*": 0.47}, "most_limiting_step": "The face is still slowly filling with C, of which the doses remove less than they bring."}}, "r²SCAN+rVV10": {"outcomes": {"50 to 100 °C": "no growth of HfSi, with solid SiC favoured", "125 °C": "no growth of HfSi, with solid C favoured", "150 to 650 °C": "no growth of HfSi, with solid SiC favoured"}, "°C": [100, 150, 200, 250, 300, 350, 400], "Hf in a cycle": [0, 0, 0, 0, 0, 0, 0], "Si in a cycle": [0, 0, 0, 0, 0, 0, 0], "Hf from the precursor alone, with no sink for its carbon": [0, 0, 0, 0, 0, 0, 0], "Hf from the precursor alone, if its residues can form solids, and its carbon graphite, with no barrier": [0, 0, 0, 0, 0, 0, 0], "C left in broken ligands by its first dose": [0.89, 1.1, 1.7, 4.4, 6.5, 10, 10], "at_400_°C_where_the_cycles_give_no_growth": {"left_on_each_nm2": {"Si*": 15, "C2*": 3.0, "N*": 2.5, "Hf(cyclo[CCHCHCHCH])*": 0.71}}}, "optB88-vdW": {"outcomes": {"50 to 75 °C": "no growth of HfSi, with solid SiC favoured", "100 °C": "no growth of HfSi, with solid C favoured", "125 to 650 °C": "no growth of HfSi, with solid SiC favoured"}, "°C": [100, 150, 200, 250, 300, 350, 400], "Hf in a cycle": [0, 0, 0, 0, 0, 0, 0], "Si in a cycle": [0, 0, 0, 0, 0, 0, 0], "Hf from the precursor alone, with no sink for its carbon": [0, 0, 0, 0, 0, 0, 0], "Hf from the precursor alone, if its residues can form solids, and its carbon graphite, with no barrier": [0, 0, 0, 0, 0, 0, 0], "C left in broken ligands by its first dose": [0.99, 1.0, 3.1, 4.7, 12, 13, 12], "at_400_°C_where_the_cycles_give_no_growth": {"left_on_each_nm2": {"Si*": 15, "N*": 2.8, "C2*": 2.7, "Hf(cyclo[CCHCHCHCH])*": 1.0}, "most_limiting_step": "Hf(N(CH3)2)3(Cp)* → Hf(N(CH3)2)3* + (Cp)*, in the dose and purge of Hf(N(CH3)2)3Cp. Its barrier on the bare face is 0.46 eV. Made ten times faster both ways, it raises the growth a few cycles later from 0.00013 to 0.0008, the most of 46 tried that pile up no residue. Over the last 20 of 200 more cycles the mean growth is 0.00086 with that haste, and 0.00013 without."}}, "RPBE": {"outcomes": {"50 to 650 °C": "no growth of HfSi"}, "°C": [100, 150, 200, 250, 300, 350, 400], "Hf in a cycle": [0, 0, 0, 0, 0, 0, 0], "Si in a cycle": [0, 0, 0, 0, 0, 0, 0], "Hf from the precursor alone, with no sink for its carbon": [0, 0, 0, 0, 0, 0, 0], "Hf from the precursor alone, if its residues can form solids, and its carbon graphite, with no barrier": [0, 0, 0, 0, 0, 0, 0], "C left in broken ligands by its first dose": [0, 0, 0, 0, 0, 0, 0], "at_400_°C_where_the_cycles_give_no_growth": {"left_on_each_nm2": {"Si*": 15}}}, "rev-vdW-DF2, if every adsorbate crowds every other": {"50 °C": "no growth of HfSi, with solid HfC favoured", "75 to 200 °C": "no growth of HfSi, with solid C favoured", "225 to 275 °C": "no growth of HfSi, with solid Si3N4 favoured", "300 to 475 °C": "no growth of HfSi, with solid C favoured", "500 to 650 °C": "no growth of HfSi"}, "rev-vdW-DF2, if a metal atom can join or leave the film with one halogen, as at a kink": {"50 °C": "no growth of HfSi, with solid SiC favoured", "75 to 125 °C": "no growth of HfSi, with solid C favoured", "150 to 650 °C": "no growth of HfSi, with solid SiC favoured"}}, "one_simulated_cycle": {"about": "Cycle 100 of rev-vdW-DF2's simulation at 400 °C, on each nm². Only the largest amounts are given.", "doses": [{"dose": "Hf(N(CH3)2)3Cp", "gases_given_off_less_taken_up": {}, "left_after_its_purge": {"Si*": 15, "C2*": 2.8, "N*": 2.1, "Hf(cyclo[CCHCHCHCH])*": 0.47}, "change_in_solids": {}}, {"dose": "SiH2I2", "gases_given_off_less_taken_up": {}, "left_after_its_purge": {"Si*": 15, "C2*": 2.8, "N*": 2.1, "Hf(cyclo[CCHCHCHCH])*": 0.47}, "change_in_solids": {}}]}, "simulated_window_up_to_400_°C": {"rev-vdW-DF2": "none", "r²SCAN+rVV10": "none", "optB88-vdW": "none", "RPBE": "none", "agreement": "No functional has one.", "rev-vdW-DF2, if every adsorbate crowds every other": "none", "rev-vdW-DF2, if a metal atom can join or leave the film with one halogen, as at a kink": "none"}}